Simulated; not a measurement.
{"material": "amorphous Mg₀.₆Ba₀.₄O₁ on Si", "family": "amorphous insulators on silicon, germanium and other cubic channels", "design": {"channel": "Si", "host": "Mg", "guest": "Ba", "share": 0.4, "nitrogen": 0}, "what": "one periodic stack of amorphous Mg₀.₆Ba₀.₄O₁ and Si(001), with two interfaces", "formula": "Ba24Mg36O76Si88", "method": "A stack is periodic, with two abrupt interfaces on Si(001), and has no native oxide, interlayer, hydrogen or fixed charge. The insulator has just enough extra anions to take the electrons of the faces' cut bonds. The insulator was melted and quenched between the faces by the learned potential PET-MAD, with every mass set to 25 u, under restraints that keep the channel whole, its back bonds free of anions, the anions apart and the film unpolarised. Then r²SCAN relaxed it for up to about eight steps at one k-point, with the channel's inner planes held, and lined up the two sides by the potentials at their atoms. The insulator's edges are medians over 6 cells of the glass alone, which PET-MAD quenched and r²SCAN relaxed. They are from PBE0 with 1/ε∞ of exact exchange, in one snapshot of PET-MAD's zero-point and 300 K vibrations. The channel's edges are HSE06's at r²SCAN's lattice, with the valence edge raised as spin–orbit coupling raises r²SCAN's. The code is our DFT code, but for the channel's lattice and spin–orbit shift and the glass's ε∞, which are VASP's.", "check_against_measurements": {"summary": "This method failed its check, against internal photoemission from one group on 12 channels and photoemission from seven groups on silicon. Between channels, a change in the insulator's conduction edge over the channel's valence edge was 0.68 eV off (root mean square), where 0.5 was allowed and predicting no change gives 0.70. A change of insulator was 0.69 eV off for electrons, against 0.64, and 0.87 for holes, against 0.92. Without silica, both were about twice as far off as predicting no change. Against internal photoemission, the conduction edges of insulators other than silica lay 0.5 eV too low on silicon, on average, and 0.5 eV too high on germanium. Barriers for holes were 0.7 eV too high on average, and Al₂O₃'s and HfO₂'s on silicon 0.9 to 2.3 eV too high. Nine of the alloy channels weren't compared, SiGe among them. The channel's gap, which the barrier for electrons subtracts, is unchecked, as are the density, the permittivity and the bonds.", "properties": {}}, "caveats": ["The potential feels no long-range field, and it sets where the ions near the interface end up, and so the interface's dipole. Melting eight pairs again in r²SCAN moved their mean barriers by up to 0.7 eV, and the standard errors leave that out.", "A stack has a gap if r²SCAN gives it over 0.3 eV at its one k-point. The others are averaged in, and the mean is unsound if they are the majority.", "By our own rule, a cell is partly crystallised if its cations' strongest Bragg peak is over half a perfect crystal's. Glassy ones have 0.15 to 0.4 of it, and some lie between.", "The hybrid's gaps of these glasses can miss those of real films by about 2 eV either way. Silica's is 9.9 eV against a measured 8.9 (Afanas'ev and Stesmans, 2000)."], "against_photoemission": "This very pair wasn't compared. In the check's MgO on Si, the insulator's conduction edge over the channel's valence edge is 0.80 eV below one group's measured value, and the barrier for holes is 0.31 eV above what follows from that group's gap of the insulator. This design may miss by another amount.", "this_stack": {"electron_barrier_ev": 2.132, "hole_barrier_ev": 1.649, "r2scan_gap_at_one_k_point_ev": 0.014}, "mean_of_all_stacks": {"electron_barrier_ev": 1.052, "hole_barrier_ev": 2.729, "percent_with_a_gap": 90.0}, "partly_crystallised": false, "strongest_bragg_peak_of_the_cations": 0.164, "mean_atom_of_the_channel_faces": {"bonds_to_insulator_anions": 1.875, "bonds_to_insulator_cations": 0.0, "bonds_along_the_face": 0.125, "share_with_under_four_bonds": 0.0}, "largest_force_left_ev_angstrom": 0.139, "quench_ps": 13.8, "structure_from_learned_potential": {"lattice_angstrom": [[10.88, 0.0, 0.0], [0.0, 10.88, 0.0], [0.0, 0.0, 34.854]], "sites_fractional": [["Si", 0.0308, 0.0063, 0.3908], ["Si", 0.2382, 0.2239, 0.3897], ["Si", 0.9786, 0.4886, 0.3886], ["Si", 0.2754, 0.7731, 0.394], ["Si", 0.4802, 0.9883, 0.3898], ["Si", 0.7734, 0.2807, 0.3921], ["Si", 0.5318, 0.511, 0.3909], ["Si", 0.7268, 0.7302, 0.3926], ["Si", 0.1267, 0.3744, 0.3537], ["Si", 0.3754, 0.123, 0.3488], ["Si", 0.1347, 0.8705, 0.3506], ["Si", 0.3781, 0.6217, 0.356], ["Si", 0.6346, 0.377, 0.3493], ["Si", 0.8779, 0.1225, 0.3559], ["Si", 0.6251, 0.876, 0.3534], ["Si", 0.8695, 0.6279, 0.3507], ["Si", 0.0001, 0.2492, 0.3139], ["Si", 0.2505, 0.9991, 0.3106], ["Si", 0.0006, 0.7503, 0.3127], ["Si", 0.2516, 0.5009, 0.3145], ["Si", 0.5028, 0.2517, 0.3122], ["Si", 0.7515, 0.0015, 0.3144], ["Si", 0.499, 0.7489, 0.3139], ["Si", 0.7522, 0.5033, 0.3102], ["Si", 0.125, 0.125, 0.2731], ["Si", 0.375, 0.375, 0.2731], ["Si", 0.125, 0.625, 0.2731], ["Si", 0.375, 0.875, 0.2731], ["Si", 0.625, 0.125, 0.2731], ["Si", 0.875, 0.375, 0.2731], ["Si", 0.625, 0.625, 0.2731], ["Si", 0.875, 0.875, 0.2731], ["Si", 0.0, 0.0, 0.2341], ["Si", 0.25, 0.25, 0.2341], ["Si", 0.0, 0.5, 0.2341], ["Si", 0.25, 0.75, 0.2341], ["Si", 0.5, 0.0, 0.2341], ["Si", 0.75, 0.25, 0.2341], ["Si", 0.5, 0.5, 0.2341], ["Si", 0.75, 0.75, 0.2341], ["Si", 0.125, 0.375, 0.1951], ["Si", 0.375, 0.125, 0.1951], ["Si", 0.125, 0.875, 0.1951], ["Si", 0.375, 0.625, 0.1951], ["Si", 0.625, 0.375, 0.1951], ["Si", 0.875, 0.125, 0.1951], ["Si", 0.625, 0.875, 0.1951], ["Si", 0.875, 0.625, 0.1951], ["Si", 0.0, 0.25, 0.1561], ["Si", 0.25, 0.0, 0.1561], ["Si", 0.0, 0.75, 0.1561], ["Si", 0.25, 0.5, 0.1561], ["Si", 0.5, 0.25, 0.1561], ["Si", 0.75, 0.0, 0.1561], ["Si", 0.5, 0.75, 0.1561], ["Si", 0.75, 0.5, 0.1561], ["Si", 0.125, 0.125, 0.1171], ["Si", 0.375, 0.375, 0.1171], ["Si", 0.125, 0.625, 0.1171], ["Si", 0.375, 0.875, 0.1171], ["Si", 0.625, 0.125, 0.1171], ["Si", 0.875, 0.375, 0.1171], ["Si", 0.625, 0.625, 0.1171], ["Si", 0.875, 0.875, 0.1171], ["Si", 0.0026, 0.004, 0.0774], ["Si", 0.247, 0.2479, 0.0774], ["Si", 0.9974, 0.5065, 0.0792], ["Si", 0.2443, 0.7542, 0.0788], ["Si", 0.4999, 0.0013, 0.0765], ["Si", 0.7483, 0.2494, 0.0786], ["Si", 0.4989, 0.5047, 0.078], ["Si", 0.7438, 0.7539, 0.0762], ["Si", 0.1197, 0.3807, 0.0414], ["Si", 0.3708, 0.1219, 0.0368], ["Si", 0.1311, 0.8825, 0.0374], ["Si", 0.3734, 0.6369, 0.0405], ["Si", 0.625, 0.3763, 0.0405], ["Si", 0.8782, 0.1329, 0.0393], ["Si", 0.618, 0.8777, 0.0341], ["Si", 0.8782, 0.6323, 0.039], ["Si", 0.9803, 0.2827, 0.9996], ["Si", 0.2952, 0.956, 0.9961], ["Si", 0.9803, 0.7833, 0.9998], ["Si", 0.2599, 0.4944, 0.0048], ["Si", 0.473, 0.2788, 0.0022], ["Si", 0.7704, 0.9929, 1.0], ["Si", 0.4487, 0.7882, 0.9972], ["Si", 0.7671, 0.4874, 0.0033], ["O", 0.35, 0.8967, 0.8568], ["Mg", 0.7691, 0.6978, 0.7599], ["O", 0.9959, 0.2507, 0.6179], ["Ba", 0.9143, 0.774, 0.8551], ["Mg", 0.0236, 0.9491, 0.5255], ["O", 0.6963, 0.5532, 0.9701], ["O", 0.2776, 0.152, 0.8755], ["O", 0.1326, 0.4834, 0.7904], ["O", 0.6752, 0.0311, 0.6499], ["O", 0.3788, 0.4853, 0.8955], ["Mg", 0.618, 0.1438, 0.9297], ["Ba", 0.3132, 0.4694, 0.4859], ["O", 0.7724, 0.78, 0.434], ["O", 0.0898, 0.0405, 0.7689], ["Mg", 0.4058, 0.9649, 0.8059], ["Mg", 0.1742, 0.2498, 0.6369], ["Mg", 0.537, 0.8688, 0.8703], ["O", 0.5937, 0.2597, 0.707], ["Mg", 0.0223, 0.1067, 0.7188], ["O", 0.7383, 0.0604, 0.961], ["O", 0.7862, 0.7367, 0.7064], ["O", 0.2734, 0.1199, 0.614], ["O", 0.8665, 0.567, 0.7845], ["Mg", 0.911, 0.7074, 0.5423], ["Mg", 0.7256, 0.6586, 0.6596], ["Mg", 0.2504, 0.7483, 0.8468], ["Ba", 0.9739, 0.4742, 0.6446], ["O", 0.0701, 0.6929, 0.6541], ["Mg", 0.2599, 0.7121, 0.7681], ["O", 0.5924, 0.6444, 0.7622], ["Mg", 0.3607, 0.0163, 0.8997], ["Mg", 0.2681, 0.0398, 0.7479], ["Mg", 0.4873, 0.2389, 0.4392], ["O", 0.9613, 0.6972, 0.4897], ["Mg", 0.7739, 0.6785, 0.481], ["Ba", 0.6983, 0.4954, 0.9033], ["O", 0.3763, 0.1334, 0.7857], ["Mg", 0.4632, 0.5548, 0.8528], ["O", 0.5187, 0.2907, 0.4919], ["O", 0.9165, 0.0847, 0.5122], ["O", 0.8537, 0.8452, 0.7867], ["Ba", 0.6329, 0.5458, 0.5658], ["Mg", 0.0719, 0.607, 0.9267], ["O", 0.3735, 0.6495, 0.8113], ["Mg", 0.1404, 0.8612, 0.9232], ["O", 0.2624, 0.9727, 0.9501], ["O", 0.6838, 0.319, 0.5793], ["Mg", 0.0295, 0.8717, 0.7711], ["O", 0.7808, 0.4958, 0.4875], ["O", 0.3663, 0.3873, 0.9967], ["O", 0.0093, 0.8433, 0.5692], ["O", 0.1113, 0.7554, 0.8101], ["O", 0.4067, 0.0751, 0.7075], ["O", 0.5378, 0.0243, 0.8976], ["Mg", 0.956, 0.1557, 0.7906], ["Ba", 0.1724, 0.402, 0.7239], ["O", 0.0369, 0.7528, 0.9582], ["Mg", 0.0349, 0.7515, 0.4418], ["O", 0.7356, 0.7448, 0.5314], ["Ba", 0.9561, 0.421, 0.8353], ["Ba", 0.4847, 0.8139, 0.7088], ["O", 0.8714, 0.3843, 0.9893], ["Mg", 0.032, 0.6236, 0.7774], ["O", 0.9454, 0.9614, 0.695], ["Ba", 0.2928, 0.5906, 0.6072], ["O", 0.8741, 0.8864, 0.9919], ["O", 0.7135, 0.2568, 0.8968], ["O", 0.3959, 0.5077, 0.5509], ["Ba", 0.5952, 0.1921, 0.8377], ["O", 0.2339, 0.4161, 0.6463], ["Ba", 0.002, 0.0166, 0.6282], ["O", 0.4771, 0.9829, 0.5466], ["O", 0.927, 0.5828, 0.5829], ["O", 0.2174, 0.7442, 0.4356], ["O", 0.8837, 0.3787, 0.4046], ["O", 0.9603, 0.2587, 0.7421], ["Mg", 0.4635, 0.5218, 0.7754], ["O", 0.0498, 0.9502, 0.8843], ["Ba", 0.649, 0.8799, 0.5906], ["O", 0.6598, 0.9665, 0.7285], ["O", 0.1899, 0.9933, 0.5138], ["Mg", 0.584, 0.0847, 0.6956], ["Ba", 0.7482, 0.2555, 0.6439], ["Mg", 0.4493, 0.2204, 0.7407], ["Ba", 0.903, 0.3143, 0.5489], ["Mg", 0.1418, 0.064, 0.8515], ["O", 0.5623, 0.666, 0.6325], ["O", 0.3044, 0.2569, 0.4302], ["O", 0.5205, 0.4207, 0.8203], ["O", 0.3199, 0.6352, 0.7178], ["O", 0.209, 0.5371, 0.9629], ["O", 0.0766, 0.3938, 0.4989], ["Mg", 0.5447, 0.7364, 0.8074], ["Ba", 0.4902, 0.4675, 0.6823], ["O", 0.3265, 0.8775, 0.7636], ["O", 0.4971, 0.2309, 0.9597], ["O", 0.9414, 0.5568, 0.893], ["O", 0.0203, 0.5682, 0.4255], ["O", 0.1992, 0.707, 0.8997], ["Mg", 0.2962, 0.0473, 0.6656], ["Ba", 0.2721, 0.3047, 0.9283], ["Mg", 0.7229, 0.9741, 0.7803], ["O", 0.5169, 0.0566, 0.43], ["O", 0.5802, 0.6931, 0.8622], ["O", 0.4459, 0.7355, 0.9545], ["Ba", 0.9136, 0.14, 0.9076], ["Ba", 0.2886, 0.327, 0.821], ["Mg", 0.9656, 0.5131, 0.477], ["O", 0.9937, 0.937, 0.4305], ["O", 0.7014, 0.2486, 0.4319], ["Ba", 0.3808, 0.9247, 0.4835], ["O", 0.0792, 0.7372, 0.734], ["O", 0.8281, 0.8037, 0.6368], ["O", 0.39, 0.3857, 0.7463], ["Ba", 0.762, 0.3713, 0.7482], ["O", 0.7774, 0.1414, 0.7971], ["O", 0.6271, 0.6217, 0.4041], ["Ba", 0.1053, 0.178, 0.4758], ["Mg", 0.3359, 0.6246, 0.9268], ["Mg", 0.9671, 0.7338, 0.6114], ["O", 0.5076, 0.4354, 0.4304], ["Mg", 0.2026, 0.7411, 0.6893], ["Ba", 0.768, 0.0152, 0.4611], ["Mg", 0.7695, 0.9162, 0.6863], ["O", 0.748, 0.4806, 0.6697], ["Mg", 0.9565, 0.7745, 0.6929], ["O", 0.1604, 0.1489, 0.6867], ["O", 0.033, 0.2006, 0.8397], ["Ba", 0.2863, 0.9269, 0.5815], ["Mg", 0.6529, 0.3886, 0.4679], ["O", 0.1309, 0.1187, 0.4018], ["Ba", 0.4801, 0.2253, 0.5591], ["O", 0.5786, 0.9145, 0.8145], ["O", 0.0468, 0.2375, 0.9616], ["O", 0.382, 0.8794, 0.4038], ["O", 0.2848, 0.8688, 0.6582]]}, "structure_after_r2scan": {"lattice_angstrom": [[10.88, 0.0, 0.0], [0.0, 10.88, 0.0], [0.0, 0.0, 34.854]], "sites_fractional": [["Si", 0.029, 0.0035, 0.3901], ["Si", 0.2326, 0.2203, 0.3914], ["Si", 0.9742, 0.4861, 0.388], ["Si", 0.273, 0.7681, 0.3915], ["Si", 0.4756, 0.9855, 0.391], ["Si", 0.7693, 0.2759, 0.3918], ["Si", 0.5284, 0.5069, 0.3902], ["Si", 0.7234, 0.7276, 0.3919], ["Si", 0.1255, 0.3723, 0.3541], ["Si", 0.3724, 0.1227, 0.3498], ["Si", 0.1333, 0.87, 0.3492], ["Si", 0.3768, 0.6181, 0.3542], ["Si", 0.6316, 0.3731, 0.3487], ["Si", 0.8763, 0.1202, 0.3553], ["Si", 0.6228, 0.8766, 0.3533], ["Si", 0.8679, 0.6275, 0.3501], ["Si", 0.999, 0.248, 0.3141], ["Si", 0.2506, 0.9991, 0.3106], ["Si", 0.9992, 0.7493, 0.3123], ["Si", 0.2492, 0.498, 0.314], ["Si", 0.4999, 0.2492, 0.3122], ["Si", 0.7501, 0.0002, 0.3141], ["Si", 0.4985, 0.7481, 0.3138], ["Si", 0.7502, 0.5012, 0.3104], ["Si", 0.125, 0.125, 0.2731], ["Si", 0.375, 0.375, 0.2731], ["Si", 0.125, 0.625, 0.2731], ["Si", 0.375, 0.875, 0.2731], ["Si", 0.625, 0.125, 0.2731], ["Si", 0.875, 0.375, 0.2731], ["Si", 0.625, 0.625, 0.2731], ["Si", 0.875, 0.875, 0.2731], ["Si", 0.0, 0.0, 0.2341], ["Si", 0.25, 0.25, 0.2341], ["Si", 0.0, 0.5, 0.2341], ["Si", 0.25, 0.75, 0.2341], ["Si", 0.5, 0.0, 0.2341], ["Si", 0.75, 0.25, 0.2341], ["Si", 0.5, 0.5, 0.2341], ["Si", 0.75, 0.75, 0.2341], ["Si", 0.125, 0.375, 0.1951], ["Si", 0.375, 0.125, 0.1951], ["Si", 0.125, 0.875, 0.1951], ["Si", 0.375, 0.625, 0.1951], ["Si", 0.625, 0.375, 0.1951], ["Si", 0.875, 0.125, 0.1951], ["Si", 0.625, 0.875, 0.1951], ["Si", 0.875, 0.625, 0.1951], ["Si", 0.0, 0.25, 0.1561], ["Si", 0.25, 0.0, 0.1561], ["Si", 0.0, 0.75, 0.1561], ["Si", 0.25, 0.5, 0.1561], ["Si", 0.5, 0.25, 0.1561], ["Si", 0.75, 0.0, 0.1561], ["Si", 0.5, 0.75, 0.1561], ["Si", 0.75, 0.5, 0.1561], ["Si", 0.125, 0.125, 0.1171], ["Si", 0.375, 0.375, 0.1171], ["Si", 0.125, 0.625, 0.1171], ["Si", 0.375, 0.875, 0.1171], ["Si", 0.625, 0.125, 0.1171], ["Si", 0.875, 0.375, 0.1171], ["Si", 0.625, 0.625, 0.1171], ["Si", 0.875, 0.875, 0.1171], ["Si", 0.0036, 0.0022, 0.0772], ["Si", 0.2487, 0.2457, 0.0773], ["Si", 0.9984, 0.5042, 0.079], ["Si", 0.2455, 0.7522, 0.0787], ["Si", 0.5011, 0.0003, 0.0763], ["Si", 0.7499, 0.2485, 0.0785], ["Si", 0.4998, 0.5035, 0.078], ["Si", 0.7445, 0.7531, 0.0761], ["Si", 0.1211, 0.3772, 0.0415], ["Si", 0.3719, 0.1196, 0.0364], ["Si", 0.1314, 0.8795, 0.0372], ["Si", 0.3745, 0.6343, 0.0403], ["Si", 0.6263, 0.3753, 0.0407], ["Si", 0.879, 0.1303, 0.0394], ["Si", 0.6184, 0.8753, 0.0339], ["Si", 0.879, 0.6307, 0.0394], ["Si", 0.9811, 0.2797, 0.9993], ["Si", 0.2959, 0.9519, 0.9964], ["Si", 0.9811, 0.7782, 0.9994], ["Si", 0.2624, 0.4892, 0.0049], ["Si", 0.4773, 0.276, 0.0021], ["Si", 0.7733, 0.989, 0.9997], ["Si", 0.449, 0.7855, 0.9972], ["Si", 0.769, 0.4854, 0.0028], ["O", 0.3553, 0.8806, 0.8572], ["Mg", 0.7692, 0.6758, 0.7586], ["O", 0.0028, 0.2338, 0.6074], ["Ba", 0.9174, 0.7616, 0.8541], ["Mg", 0.0249, 0.8872, 0.5177], ["O", 0.6997, 0.5512, 0.969], ["O", 0.281, 0.1396, 0.8773], ["O", 0.1327, 0.4642, 0.7877], ["O", 0.6631, 0.0017, 0.647], ["O", 0.3764, 0.4746, 0.8969], ["Mg", 0.6223, 0.1366, 0.9291], ["Ba", 0.3066, 0.4639, 0.487], ["O", 0.7667, 0.7737, 0.4338], ["O", 0.0938, 0.0159, 0.7599], ["Mg", 0.414, 0.9449, 0.8066], ["Mg", 0.1819, 0.2237, 0.6274], ["Mg", 0.5438, 0.8527, 0.8711], ["O", 0.5898, 0.2314, 0.704], ["Mg", 0.0245, 0.0787, 0.7102], ["O", 0.7443, 0.0565, 0.9604], ["O", 0.7768, 0.7151, 0.7045], ["O", 0.2971, 0.0986, 0.6064], ["O", 0.867, 0.5421, 0.7813], ["Mg", 0.9025, 0.6815, 0.5432], ["Mg", 0.7257, 0.6239, 0.6586], ["Mg", 0.2526, 0.7328, 0.8464], ["Ba", 0.9847, 0.4393, 0.6448], ["O", 0.0687, 0.6612, 0.6533], ["Mg", 0.2651, 0.6854, 0.7685], ["O", 0.5923, 0.6251, 0.7625], ["Mg", 0.3675, 0.0031, 0.9], ["Mg", 0.2746, 0.0087, 0.7483], ["Mg", 0.4804, 0.2305, 0.4424], ["O", 0.9638, 0.7018, 0.4903], ["Mg", 0.7742, 0.6708, 0.4802], ["Ba", 0.7051, 0.4835, 0.9024], ["O", 0.3784, 0.1099, 0.7857], ["Mg", 0.4657, 0.5366, 0.8544], ["O", 0.5139, 0.2953, 0.4938], ["O", 0.9284, 0.0398, 0.5088], ["O", 0.8557, 0.8237, 0.7844], ["Ba", 0.6176, 0.5241, 0.5629], ["Mg", 0.0728, 0.5956, 0.9262], ["O", 0.3768, 0.6261, 0.812], ["Mg", 0.1426, 0.8505, 0.9231], ["O", 0.2634, 0.9653, 0.9503], ["O", 0.6767, 0.296, 0.5804], ["Mg", 0.0308, 0.851, 0.7691], ["O", 0.784, 0.4893, 0.4851], ["O", 0.371, 0.3847, 0.9966], ["O", 0.013, 0.8098, 0.5682], ["O", 0.1147, 0.7363, 0.8083], ["O", 0.3912, 0.0577, 0.7052], ["O", 0.5449, 0.0116, 0.8975], ["Mg", 0.9684, 0.1368, 0.784], ["Ba", 0.1807, 0.387, 0.7226], ["O", 0.0367, 0.743, 0.9581], ["Mg", 0.0366, 0.7452, 0.4407], ["O", 0.7302, 0.7215, 0.5312], ["Ba", 0.9548, 0.4005, 0.8336], ["Ba", 0.4878, 0.7789, 0.7089], ["O", 0.873, 0.3819, 0.9892], ["Mg", 0.0313, 0.605, 0.7755], ["O", 0.9346, 0.9386, 0.6878], ["Ba", 0.3005, 0.588, 0.6116], ["O", 0.8758, 0.8818, 0.9911], ["O", 0.7229, 0.2439, 0.895], ["O", 0.3874, 0.5731, 0.5446], ["Ba", 0.6065, 0.174, 0.8361], ["O", 0.2439, 0.3883, 0.6424], ["Ba", 0.9819, 0.9968, 0.6199], ["O", 0.4799, 0.9505, 0.5424], ["O", 0.9254, 0.5485, 0.5807], ["O", 0.2166, 0.7294, 0.4324], ["O", 0.8774, 0.3774, 0.4023], ["O", 0.9693, 0.2365, 0.7335], ["Mg", 0.4741, 0.4957, 0.7775], ["O", 0.0514, 0.9389, 0.8841], ["Ba", 0.635, 0.8411, 0.5917], ["O", 0.6517, 0.9459, 0.7271], ["O", 0.1954, 0.9358, 0.5078], ["Mg", 0.5707, 0.0573, 0.6927], ["Ba", 0.7484, 0.2268, 0.6437], ["Mg", 0.4495, 0.1958, 0.7404], ["Ba", 0.8999, 0.3178, 0.5482], ["Mg", 0.1477, 0.0521, 0.8531], ["O", 0.5583, 0.6256, 0.6327], ["O", 0.3005, 0.2525, 0.4312], ["O", 0.526, 0.4001, 0.8229], ["O", 0.3123, 0.6118, 0.7161], ["O", 0.2096, 0.53, 0.9631], ["O", 0.0762, 0.3796, 0.4965], ["Mg", 0.5458, 0.7183, 0.8078], ["Ba", 0.4868, 0.4331, 0.6801], ["O", 0.3388, 0.8499, 0.7646], ["O", 0.5051, 0.2283, 0.9597], ["O", 0.9442, 0.5445, 0.8911], ["O", 0.013, 0.5653, 0.4251], ["O", 0.1996, 0.6967, 0.8994], ["Mg", 0.2909, 0.0195, 0.6605], ["Ba", 0.276, 0.2934, 0.9296], ["Mg", 0.7266, 0.9546, 0.7781], ["O", 0.5113, 0.0485, 0.4316], ["O", 0.584, 0.6755, 0.8626], ["O", 0.4448, 0.733, 0.9542], ["Ba", 0.9185, 0.127, 0.9081], ["Ba", 0.2892, 0.3078, 0.8208], ["Mg", 0.9675, 0.5029, 0.4762], ["O", 0.9908, 0.925, 0.4275], ["O", 0.6993, 0.243, 0.4317], ["Ba", 0.3936, 0.8592, 0.4836], ["O", 0.0718, 0.7191, 0.7316], ["O", 0.8218, 0.766, 0.6331], ["O", 0.397, 0.3641, 0.7471], ["Ba", 0.7695, 0.3468, 0.744], ["O", 0.7891, 0.1224, 0.7928], ["O", 0.6217, 0.6202, 0.4016], ["Ba", 0.1185, 0.1453, 0.4824], ["Mg", 0.3366, 0.617, 0.9273], ["Mg", 0.9677, 0.7002, 0.6103], ["O", 0.5049, 0.4322, 0.4296], ["Mg", 0.1969, 0.7209, 0.6887], ["Ba", 0.768, 0.0054, 0.4619], ["Mg", 0.7604, 0.8926, 0.6847], ["O", 0.7589, 0.4485, 0.6704], ["Mg", 0.9487, 0.7523, 0.6901], ["O", 0.1399, 0.1108, 0.67], ["O", 0.0488, 0.1842, 0.8327], ["Ba", 0.2796, 0.8952, 0.577], ["Mg", 0.6499, 0.3851, 0.4675], ["O", 0.1248, 0.1165, 0.4031], ["Ba", 0.4875, 0.1777, 0.5588], ["O", 0.5864, 0.8962, 0.8149], ["O", 0.0466, 0.2337, 0.961], ["O", 0.3781, 0.8739, 0.4021], ["O", 0.2865, 0.8376, 0.6539]]}, "definitions": "The barrier for holes is the channel's valence edge less the insulator's, and that for electrons is the insulator's conduction edge less the channel's. By our own rule, the glass's valence edge passes over one filled level for every 20 anions, which in oxides usually puts it 0.2 to 0.7 eV under the highest, and with nitrogen can put it further. Its conduction edge passes over up to as many empty levels that are spread over fewer than ten atoms.", "run_times": ["r²SCAN and HSE06 on the channel's crystal in our DFT code (8 atoms): 26 s on 16 vCPUs (Intel Xeon).", "melt, quench and vibrations of the glass with PET-MAD, 6 runs (110 atoms): 2,483 to 2,905 s each on 4 vCPUs (AMD EPYC).", "r²SCAN relaxation of the glass in our DFT code, 6 runs (110 atoms): 106 to 374 s each on 16 vCPUs (AMD EPYC, Intel Xeon).", "levels of the glass in our DFT code, once with HSE06 and twice with dielectric-dependent PBE0, 6 runs (110 atoms): 576 to 788 s each on 16 vCPUs (AMD EPYC, Intel Xeon).", "melt and quench of the insulator on the channel with PET-MAD, 10 runs (224 atoms): 533 to 1,401 s each on 16 vCPUs (AMD EPYC, Intel Xeon).", "r²SCAN relaxation of the stack in our DFT code, 10 runs (224 atoms): 156 to 349 s each on 16 vCPUs (AMD EPYC, Intel Xeon)."]}